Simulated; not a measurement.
{"formula": "Rb3Sr3IrO8", "space_group": "R-3m", "property": "orbital make-up of the electronic states", "method": {"name": "r²SCAN, with Löwdin's projections of the states", "program": "our DFT code", "known_error": "In our tests on 61 crystals, our DFT code and VASP agreed within 0.05 eV on a centre and 1 point on a share nine times in ten, but another choice of orbitals often changes a share by 10 to 60% of itself, and typically moves a centre by 0.1 eV, or by 0.3 for an early metal's d and 0.7 for a metal's p."}, "notes": ["Our DFT code projects the states on free atoms' orbitals, made orthogonal by Löwdin's method, and our own script averages over energy, so counts and shares are approximate.", "A shell's centre is the mean energy of the middle 80% of its filled states, over all its element's atoms, and its marks are the means around their 10% and 90% points. Its count includes its share of the bonds, so a formally empty shell has one too.", "What a shell has below the lowest energy that is counted, as in the 2s bands of N, O and F, is left out, so its count can be short.", "Energies are from the Fermi level, and states are counted down to −12 eV, or −17 for Rb 4p. A shell may have gaps between its marks, so its centre is a mean and needn't be a level. Weight in a distant band can pull a mark far out, and the centre too.", "Densities of states are of both spins, and are converged to about 5%, except beside narrow peaks and in dips. Those at the Fermi level are averaged over about 0.1 eV, so beside a steep edge they take in its tail.", "The empty d shell of Rb isn't projected on, though those of Ca, Sr and Ba are. So the other atoms' figures take in part of that weight, and can read up to about a fifth higher than they would beside one of those three.", "The rest of the states lies in shells that aren't named, such as most elements' outer s, or in no orbital, as between the atoms. Most metals' empty p shells aren't projected on, so their neighbours' counts and shares take in part of that weight.", "The empty d shell of Sr is projected on for the shares, and not for the counts.", "The d shell of Sr is wide enough to take in part of the neighbours' states, so its weight at the Fermi level can be too high.", "These states are calculated without spin–orbit coupling, which would split Ir 5d and Rb 4p.", "The remaining notes are on the crystal's structure and ground state.", "Without a U, r²SCAN can turn an insulating oxide or halide with moments into a metal.", "The magnetic orders were compared without spin–orbit coupling, which is strong on Ir, and can change which is lowest.", "r²SCAN can give a metal moments that are too large, or that the real one lacks, and can choose the wrong order."], "caution": "The crystal's structure or ground state is in some doubt; see the notes after the results.", "structure": {"cell": {"a": 7.169, "c": 19.523}, "sites": [["Rb", "9d", 0.5, 0, 0.5], ["Sr", "9e", 0.5, 0, 0], ["Ir", "3a", 0, 0, 0], ["O", "6c", 0, 0, 0.2697], ["O", "18h", 0.1292, 0.8708, 0.0554]], "relaxed_in": "r²SCAN", "starting_structure": "a calculated one from the Alexandria database"}, "values": {"filled_shells": {"Rb 4p": {"electrons_per_atom": 5.9, "centre_eV": -10.19, "lower_mark_eV": -10.7, "upper_mark_eV": -9.9}, "Ir 5d": {"electrons_per_atom": 5.9, "centre_eV": -5.36, "lower_mark_eV": -6.1, "upper_mark_eV": -1.3}, "O 2p": {"electrons_per_atom": 5.1, "centre_eV": -1.93, "lower_mark_eV": -5.1, "upper_mark_eV": -0.4}}, "states_at_the_fermi_level_per_eV_per_atom": 0.52, "mean_states_per_eV_per_atom_in_ranges_from_the_fermi_level": {"−1.5 to 0 eV": 0.93, "−0.3 to 0 eV": 0.75, "0 to 0.3 eV": 0.22, "0 to 1.5 eV": 0.18}, "shares_at_the_fermi_level_percent": {"O 2p": 73, "Ir 5d": 22, "Sr 4d": 1, "the rest": 4}, "states_at_the_fermi_level_per_eV_per_atom_of_its_element": {"Sr 4d": 0.031, "Ir 5d": 1.71, "O 2p": 0.71}}, "ground_state": {"method": "r²SCAN", "program": "our DFT code", "energy_above_hull_meV_per_atom": 75, "magnetic_order": "ferromagnetic"}, "notes_on_the_results": {"notes": ["Within 1.5 eV of the Fermi level the density of states, per eV and atom and averaged over about 0.1 eV, is highest (1.45) at −1.30 eV. It stays above half of that from −2.08 to −0.88 eV, which reaches beyond those 1.5 eV. Within 1.5 eV of the Fermi level it is lowest (0.000) at the upper end of that range.", "The remaining notes are on the crystal's structure and ground state.", "The Ir ions lie on a symmetry axis and, by a rough count from the net moment, may have their d level partly filled. Uniform strains that split it led to no clearly lower state, but no run started from a Jahn–Teller distortion that alternates from ion to ion. So r²SCAN could have missed a gap that needs such a distortion, or an order of the orbitals or charges.", "The ground state's Fermi level lies about 0.2 eV below a gap of about 0.5 eV, with 1 hole between them for every 15 atoms.", "Spin–orbit coupling takes the ground state's density of states at the Fermi level from 0.52 to 0.41 per eV per atom."]}, "run_times": {"this_property": ["Our DFT code, r²SCAN single point with density of states, 2 runs (15 atoms, 6×6×6 k-mesh, 11×11×11 k-mesh for the density of states, spin-polarised): 85 to 99 s each on 16 vCPUs (Intel Xeon).", "Of these, the runs added for the analysis of the shells (methods run: r²SCAN) used 26 vCPU-minutes.", "Of these, the runs added for the analysis of the Fermi level (methods run: r²SCAN) used 23 vCPU-minutes.", "A calculation may also rest on runs that weren't added for it."]}}